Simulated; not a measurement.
{"formula": "Bi6UO12", "space_group": "R-3", "property": "orbital make-up of the electronic states", "method": {"name": "r²SCAN, with Löwdin's projections of the states", "program": "our DFT code", "known_error": "In our tests on 61 crystals, our DFT code and VASP agreed within 0.05 eV on a centre and 1 point on a share nine times in ten, but another choice of orbitals often changes a share by 10 to 60% of itself, and typically moves a centre by 0.1 eV, or by 0.3 for an early metal's d and 0.7 for a metal's p."}, "notes": ["Our DFT code projects the states on free atoms' orbitals, made orthogonal by Löwdin's method, and our own script averages over energy, so counts and shares are approximate.", "A shell's centre is the mean energy of the middle 80% of its filled states, over all its element's atoms, and its marks are the means around their 10% and 90% points. Its count includes its share of the bonds, so a formally empty shell has one too.", "What a shell has below the lowest energy that is counted, as in the 2s bands of N, O and F, is left out, so its count can be short.", "Energies are from the valence-band top, and states are counted down to −12 eV, or −17 for Bi 6s. A shell may have gaps between its marks, so its centre is a mean and needn't be a level. Weight in a distant band can pull a mark far out, and the centre too.", "In reality the 5f states of U are much changed by spin–orbit coupling and by correlation, which are left out, so their figures are only a rough guide.", "The shares of the highest filled and the lowest empty state are means over any states that are degenerate with them. Those within 0.3 eV can differ, since a flatter band nearby can outweigh that state.", "The rest of the states lies in shells that aren't named, such as most elements' outer s, or in no orbital, as between the atoms. Most metals' empty p shells aren't projected on, so their neighbours' counts and shares take in part of that weight.", "The d shell of U is wide enough to take in part of the neighbours' states, so its weight in the filled states can be too high.", "These states are calculated without spin–orbit coupling, which would split Bi 6p.", "The remaining notes are on the crystal's structure and ground state.", "Where empty 5f levels set the gap, that in r²SCAN can be far narrower than a hybrid functional's, and we haven't tested it against measurement.", "With spin–orbit coupling a gap in r²SCAN is usually too narrow, so it needn't be nearer the real one than the gap without."], "values": {"filled_shells": {"Bi 6s": {"electrons_per_atom": 1.7, "centre_eV": -7.95, "lower_mark_eV": -9.8, "upper_mark_eV": -0.8}, "Bi 6p": {"electrons_per_atom": 1.3, "centre_eV": -3.33, "lower_mark_eV": -4.7, "upper_mark_eV": -0.9}, "U 6d": {"electrons_per_atom": 1.7, "centre_eV": -3.51, "lower_mark_eV": -5.4, "upper_mark_eV": -1.7}, "U 5f": {"electrons_per_atom": 2.4, "centre_eV": -2.05, "lower_mark_eV": -3.6, "upper_mark_eV": -0.5}, "O 2p": {"electrons_per_atom": 4.9, "centre_eV": -2.32, "lower_mark_eV": -5.0, "upper_mark_eV": -0.7}}, "shares_within_0.3_eV_of_the_valence_band_top_percent": {"O 2p": 68, "Bi 6s": 14, "Bi 6p": 10, "U 5f": 4, "the rest": 4}, "shares_within_0.3_eV_of_the_conduction_band_bottom_percent": {"U 5f": 99}, "shares_of_the_highest_filled_state_percent": {"O 2p": 72, "Bi 6s": 13, "Bi 6p": 9, "U 5f": 2, "the rest": 4}, "shares_of_the_lowest_empty_state_percent": {"U 5f": 99, "Bi 6p": 1}}, "structure": {"cell": {"a": 10.614, "c": 9.598}, "sites": [["Bi", "18f", 0.0438, 0.2336, 0.6564], ["U", "3a", 0, 0, 0], ["O", "18f", 0.0384, 0.1773, 0.877], ["O", "18f", 0.0372, 0.1952, 0.3844]], "relaxed_in": "r²SCAN", "starting_structure": "a calculated one from the Alexandria database"}, "ground_state": {"method": "r²SCAN", "program": "our DFT code", "energy_above_hull_meV_per_atom": 0, "magnetic_order": "none"}, "run_times": {"this_property": ["Our DFT code, r²SCAN single point with density of states (19 atoms, 4×4×4 k-mesh, 9×9×9 k-mesh for the density of states): 41 s on 16 vCPUs (Intel Xeon)."]}}